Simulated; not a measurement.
{"material": "amorphous Al₀.₆Ca₀.₄O₁.₃ on GaN", "family": "amorphous insulators on GaN and silicon carbide", "design": {"channel": "GaN", "host": "Al", "guest": "Ca", "share": 0.4, "nitrogen": 0}, "what": "one periodic stack of amorphous Al₀.₆Ca₀.₄O₁.₃ and GaN(0001), with two interfaces", "formula": "Al32Ca21Ga120H18N120O78", "method": "Quenched from the melt with the learned potential PET-MAD, and partly relaxed in r²SCAN with the channel's inner planes held. The barriers use this stack's line-up, HSE06 edges for the channel, and dielectric-dependent PBE0 edges for the vibrating glass. The channel is two mirrored halves, whose backs are capped with hydrogen and face each other across a gap.", "check_against_measurements": {"summary": "Barriers for holes were compared with 18 photoemission values from three groups, mostly of simple oxides on GaN. A change of insulator within one group's values was 0.63 eV off, against 1.03 eV for predicting no change, but among the metal oxides alone it was hardly better than predicting no change. Barriers for electrons failed the same check (1.6 eV off, no better than no change), and oxynitrides, the interface's own dipole and the other properties are unchecked.", "properties": {"barrier for holes": {"bar": "missed, with an error in a change of 0.63 eV, where 0.5 was allowed and predicting no change gives 1.03", "least_change_taken_as_resolved": "0.65 eV"}}, "failed": {"barrier for electrons": "an error in a change of 1.63 eV, against a bar of 0.50 and 1.60 for predicting no change"}}, "known_limit": "Against 12 measured cases on GaN and SiC, ten of this method's conduction edges were within about 0.8 eV, as often high as low. MgO's was about 3 eV too low, and that of an oxide of Al and Ti 1.5 eV too high. So a change in the barrier for electrons between insulators was no better than predicting none.", "caveats": ["By our own rule, a cell is partly crystallised if its cations' strongest Bragg peak is over half a perfect crystal's. Glassy ones have 0.15 to 0.4 of it, and some lie between.", "The hybrid's gaps of these glasses can miss those of real films by about 2 eV either way. Silica's is 9.9 eV against a measured 8.9 (Afanas'ev and Stesmans, 2000), and MgO's barriers on GaN are 2.3 eV for holes and 0.1 for electrons, against a measured 1.2 and 2.8 (Supardan and colleagues, 2019)."], "against_photoemission": "This very pair wasn't compared. In the check's Al₂O₃ on GaN, the insulator's conduction edge over the channel's valence edge is 0.13 eV above the median of 3 series of measurements (whose values span 0.8 eV), and the barrier for holes is within 0.1 eV of the median of 2 series of measurements (whose values span 0.8 eV). In the check's Al₀.₆₄Ti₀.₃₆O₁.₆₈ on GaN, the insulator's conduction edge over the channel's valence edge is 1.55 eV above one group's measured value, and the barrier for holes is 0.66 eV above one group's measured value. This design may miss by another amount.", "quench_ps": 13.8, "partly_crystallised": false, "strongest_bragg_peak_of_the_cations": 0.137, "barriers_ev": {"electrons": 1.72, "holes": 1.642}, "r2scan_gap_at_one_k_point_ev": 2.292, "largest_force_left_ev_angstrom": 0.068, "structure_from_learned_potential": {"lattice_angstrom": [[9.567, 5.524, 0.0], [-9.567, 5.524, 0.0], [0.0, 0.0, 47.579]], "sites_fractional": [["Ga", 0.9965, 0.4987, 0.5886], ["Ga", 0.1646, 0.8286, 0.5912], ["Ga", 0.0057, 0.0026, 0.5877], ["Ga", 0.168, 0.3364, 0.5908], ["Ga", 0.3437, 0.6724, 0.5901], ["Ga", 0.332, 0.1631, 0.5935], ["Ga", 0.5018, 0.5035, 0.5915], ["Ga", 0.6737, 0.8379, 0.5872], ["Ga", 0.5009, 0.0051, 0.5888], ["Ga", 0.6666, 0.3344, 0.5902], ["Ga", 0.8304, 0.6671, 0.5887], ["Ga", 0.8339, 0.1679, 0.587], ["N", 0.1691, 0.6639, 0.5776], ["N", 0.3292, 0.9973, 0.5773], ["N", 0.1725, 0.1715, 0.5767], ["N", 0.3356, 0.5033, 0.5765], ["N", 0.5052, 0.8386, 0.5756], ["N", 0.4981, 0.3315, 0.5779], ["N", 0.6664, 0.6686, 0.5756], ["N", 0.8387, 0.004, 0.5747], ["N", 0.6676, 0.1688, 0.5752], ["N", 0.8327, 0.5001, 0.5756], ["N", 0.0013, 0.8326, 0.5759], ["N", 0.0011, 0.3359, 0.5759], ["Ga", 0.1675, 0.6666, 0.5357], ["Ga", 0.3323, 0.0001, 0.5359], ["Ga", 0.1688, 0.1682, 0.5357], ["Ga", 0.3339, 0.5005, 0.5357], ["Ga", 0.5003, 0.8338, 0.5349], ["Ga", 0.4991, 0.3327, 0.5364], ["Ga", 0.666, 0.666, 0.5349], ["Ga", 0.8341, 0.0004, 0.5342], ["Ga", 0.6665, 0.1671, 0.5347], ["Ga", 0.8328, 0.4996, 0.5349], ["Ga", 0.0004, 0.833, 0.5351], ["Ga", 0.001, 0.334, 0.5349], ["N", 0.0, 0.5, 0.5217], ["N", 0.1667, 0.8333, 0.5217], ["N", 0.0, 0.0, 0.5217], ["N", 0.1667, 0.3333, 0.5217], ["N", 0.3333, 0.6667, 0.5217], ["N", 0.3333, 0.1667, 0.5217], ["N", 0.5, 0.5, 0.5217], ["N", 0.6667, 0.8333, 0.5217], ["N", 0.5, 0.0, 0.5217], ["N", 0.6667, 0.3333, 0.5217], ["N", 0.8333, 0.6667, 0.5217], ["N", 0.8333, 0.1667, 0.5217], ["Ga", 0.0, 0.5, 0.4805], ["Ga", 0.1667, 0.8333, 0.4805], ["Ga", 0.0, 0.0, 0.4805], ["Ga", 0.1667, 0.3333, 0.4805], ["Ga", 0.3333, 0.6667, 0.4805], ["Ga", 0.3333, 0.1667, 0.4805], ["Ga", 0.5, 0.5, 0.4805], ["Ga", 0.6667, 0.8333, 0.4805], ["Ga", 0.5, 0.0, 0.4805], ["Ga", 0.6667, 0.3333, 0.4805], ["Ga", 0.8333, 0.6667, 0.4805], ["Ga", 0.8333, 0.1667, 0.4805], ["N", 0.1667, 0.6667, 0.4671], ["N", 0.3333, 1.0, 0.4671], ["N", 0.1667, 0.1667, 0.4671], ["N", 0.3333, 0.5, 0.4671], ["N", 0.5, 0.8333, 0.4671], ["N", 0.5, 0.3333, 0.4671], ["N", 0.6667, 0.6667, 0.4671], ["N", 0.8333, 1.0, 0.4671], ["N", 0.6667, 0.1667, 0.4671], ["N", 0.8333, 0.5, 0.4671], ["N", 0.0, 0.8333, 0.4671], ["N", 1.0, 0.3333, 0.4671], ["Ga", 0.1667, 0.6667, 0.4259], ["Ga", 0.3333, 1.0, 0.4259], ["Ga", 0.1667, 0.1667, 0.4259], ["Ga", 0.3333, 0.5, 0.4259], ["Ga", 0.5, 0.8333, 0.4259], ["Ga", 0.5, 0.3333, 0.4259], ["Ga", 0.6667, 0.6667, 0.4259], ["Ga", 0.8333, 1.0, 0.4259], ["Ga", 0.6667, 0.1667, 0.4259], ["Ga", 0.8333, 0.5, 0.4259], ["Ga", 0.0, 0.8333, 0.4259], ["Ga", 1.0, 0.3333, 0.4259], ["N", 0.0, 0.5, 0.4125], ["N", 0.1667, 0.8333, 0.4125], ["N", 0.0, 0.0, 0.4125], ["N", 0.1667, 0.3333, 0.4125], ["N", 0.3333, 0.6667, 0.4125], ["N", 0.3333, 0.1667, 0.4125], ["N", 0.5, 0.5, 0.4125], ["N", 0.6667, 0.8333, 0.4125], ["N", 0.5, 0.0, 0.4125], ["N", 0.6667, 0.3333, 0.4125], ["N", 0.8333, 0.6667, 0.4125], ["N", 0.8333, 0.1667, 0.4125], ["Ga", 0.0, 0.5, 0.3714], ["Ga", 0.1667, 0.8333, 0.3714], ["Ga", 0.0, 0.0, 0.3714], ["Ga", 0.1667, 0.3333, 0.3714], ["Ga", 0.3333, 0.6667, 0.3714], ["Ga", 0.3333, 0.1667, 0.3714], ["Ga", 0.5, 0.5, 0.3714], ["Ga", 0.6667, 0.8333, 0.3714], ["Ga", 0.5, 0.0, 0.3714], ["Ga", 0.6667, 0.3333, 0.3714], ["Ga", 0.8333, 0.6667, 0.3714], ["Ga", 0.8333, 0.1667, 0.3714], ["N", 0.1667, 0.6667, 0.3579], ["N", 0.3333, 1.0, 0.3579], ["N", 0.1667, 0.1667, 0.3579], ["N", 0.3333, 0.5, 0.3579], ["N", 0.5, 0.8333, 0.3579], ["N", 0.5, 0.3333, 0.3579], ["N", 0.6667, 0.6667, 0.3579], ["N", 0.8333, 1.0, 0.3579], ["N", 0.6667, 0.1667, 0.3579], ["N", 0.8333, 0.5, 0.3579], ["N", 0.0, 0.8333, 0.3579], ["N", 1.0, 0.3333, 0.3579], ["H", 0.3333, 1.0, 0.3365], ["H", 0.1667, 0.1667, 0.3365], ["H", 0.3333, 0.5, 0.3365], ["H", 0.5, 0.8333, 0.3365], ["H", 0.6667, 0.6667, 0.3365], ["H", 0.6667, 0.1667, 0.3365], ["H", 0.8333, 0.5, 0.3365], ["H", 0.0, 0.8333, 0.3365], ["H", 1.0, 0.3333, 0.3365], ["Ga", 0.9967, 0.4941, 0.9984], ["Ga", 0.1728, 0.8354, 0.0008], ["Ga", 0.0015, 0.0024, 0.0008], ["Ga", 0.1709, 0.3337, 0.0002], ["Ga", 0.3321, 0.6664, 0.998], ["Ga", 0.3328, 0.1665, 0.001], ["Ga", 0.5032, 0.5032, 0.0008], ["Ga", 0.6664, 0.8355, 0.0027], ["Ga", 0.5019, 0.0028, 0.0031], ["Ga", 0.6676, 0.3373, 0.9982], ["Ga", 0.8382, 0.6737, 0.999], ["Ga", 0.8338, 0.1682, 0.0008], ["N", 0.164, 0.6616, 0.0123], ["N", 0.336, 0.0029, 0.0149], ["N", 0.1674, 0.1658, 0.0145], ["N", 0.3353, 0.5026, 0.0135], ["N", 0.4969, 0.8325, 0.0143], ["N", 0.5007, 0.3341, 0.0127], ["N", 0.6721, 0.6714, 0.0142], ["N", 0.8343, 0.0024, 0.0137], ["N", 0.6691, 0.1722, 0.0141], ["N", 0.8348, 0.504, 0.0125], ["N", 0.0053, 0.8371, 0.0134], ["N", 0.0016, 0.3323, 0.0131], ["Ga", 0.1664, 0.6653, 0.0539], ["Ga", 0.3332, 0.0003, 0.0554], ["Ga", 0.1669, 0.1667, 0.0549], ["Ga", 0.3335, 0.5007, 0.0543], ["Ga", 0.4986, 0.8322, 0.055], ["Ga", 0.5006, 0.3333, 0.0543], ["Ga", 0.6678, 0.6669, 0.0549], ["Ga", 0.8339, 0.0007, 0.0549], ["Ga", 0.6674, 0.1683, 0.0548], ["Ga", 0.8339, 0.5008, 0.0537], ["Ga", 0.0006, 0.8336, 0.0544], ["Ga", 0.0006, 0.3337, 0.0543], ["N", 0.0, 0.5, 0.068], ["N", 0.1667, 0.8333, 0.068], ["N", 0.0, 0.0, 0.068], ["N", 0.1667, 0.3333, 0.068], ["N", 0.3333, 0.6667, 0.068], ["N", 0.3333, 0.1667, 0.068], ["N", 0.5, 0.5, 0.068], ["N", 0.6667, 0.8333, 0.068], ["N", 0.5, 0.0, 0.068], ["N", 0.6667, 0.3333, 0.068], ["N", 0.8333, 0.6667, 0.068], ["N", 0.8333, 0.1667, 0.068], ["Ga", 0.0, 0.5, 0.1092], ["Ga", 0.1667, 0.8333, 0.1092], ["Ga", 0.0, 0.0, 0.1092], ["Ga", 0.1667, 0.3333, 0.1092], ["Ga", 0.3333, 0.6667, 0.1092], ["Ga", 0.3333, 0.1667, 0.1092], ["Ga", 0.5, 0.5, 0.1092], ["Ga", 0.6667, 0.8333, 0.1092], ["Ga", 0.5, 0.0, 0.1092], ["Ga", 0.6667, 0.3333, 0.1092], ["Ga", 0.8333, 0.6667, 0.1092], ["Ga", 0.8333, 0.1667, 0.1092], ["N", 0.1667, 0.6667, 0.1226], ["N", 0.3333, 1.0, 0.1226], ["N", 0.1667, 0.1667, 0.1226], ["N", 0.3333, 0.5, 0.1226], ["N", 0.5, 0.8333, 0.1226], ["N", 0.5, 0.3333, 0.1226], ["N", 0.6667, 0.6667, 0.1226], ["N", 0.8333, 1.0, 0.1226], ["N", 0.6667, 0.1667, 0.1226], ["N", 0.8333, 0.5, 0.1226], ["N", 0.0, 0.8333, 0.1226], ["N", 1.0, 0.3333, 0.1226], ["Ga", 0.1667, 0.6667, 0.1638], ["Ga", 0.3333, 1.0, 0.1638], ["Ga", 0.1667, 0.1667, 0.1638], ["Ga", 0.3333, 0.5, 0.1638], ["Ga", 0.5, 0.8333, 0.1638], ["Ga", 0.5, 0.3333, 0.1638], ["Ga", 0.6667, 0.6667, 0.1638], ["Ga", 0.8333, 1.0, 0.1638], ["Ga", 0.6667, 0.1667, 0.1638], ["Ga", 0.8333, 0.5, 0.1638], ["Ga", 0.0, 0.8333, 0.1638], ["Ga", 1.0, 0.3333, 0.1638], ["N", 0.0, 0.5, 0.1772], ["N", 0.1667, 0.8333, 0.1772], ["N", 0.0, 0.0, 0.1772], ["N", 0.1667, 0.3333, 0.1772], ["N", 0.3333, 0.6667, 0.1772], ["N", 0.3333, 0.1667, 0.1772], ["N", 0.5, 0.5, 0.1772], ["N", 0.6667, 0.8333, 0.1772], ["N", 0.5, 0.0, 0.1772], ["N", 0.6667, 0.3333, 0.1772], ["N", 0.8333, 0.6667, 0.1772], ["N", 0.8333, 0.1667, 0.1772], ["Ga", 0.0, 0.5, 0.2183], ["Ga", 0.1667, 0.8333, 0.2183], ["Ga", 0.0, 0.0, 0.2183], ["Ga", 0.1667, 0.3333, 0.2183], ["Ga", 0.3333, 0.6667, 0.2183], ["Ga", 0.3333, 0.1667, 0.2183], ["Ga", 0.5, 0.5, 0.2183], ["Ga", 0.6667, 0.8333, 0.2183], ["Ga", 0.5, 0.0, 0.2183], ["Ga", 0.6667, 0.3333, 0.2183], ["Ga", 0.8333, 0.6667, 0.2183], ["Ga", 0.8333, 0.1667, 0.2183], ["N", 0.1667, 0.6667, 0.2318], ["N", 0.3333, 1.0, 0.2318], ["N", 0.1667, 0.1667, 0.2318], ["N", 0.3333, 0.5, 0.2318], ["N", 0.5, 0.8333, 0.2318], ["N", 0.5, 0.3333, 0.2318], ["N", 0.6667, 0.6667, 0.2318], ["N", 0.8333, 1.0, 0.2318], ["N", 0.6667, 0.1667, 0.2318], ["N", 0.8333, 0.5, 0.2318], ["N", 0.0, 0.8333, 0.2318], ["N", 1.0, 0.3333, 0.2318], ["H", 0.3333, 1.0, 0.2532], ["H", 0.1667, 0.1667, 0.2532], ["H", 0.3333, 0.5, 0.2532], ["H", 0.5, 0.8333, 0.2532], ["H", 0.6667, 0.6667, 0.2532], ["H", 0.6667, 0.1667, 0.2532], ["H", 0.8333, 0.5, 0.2532], ["H", 0.0, 0.8333, 0.2532], ["H", 1.0, 0.3333, 0.2532], ["O", 0.0422, 0.3919, 0.8806], ["O", 0.1607, 0.2777, 0.8448], ["Ca", 0.0391, 0.673, 0.9386], ["Al", 0.1562, 0.4368, 0.7199], ["Ca", 0.2357, 0.4301, 0.9212], ["Al", 0.5025, 0.6226, 0.8764], ["Al", 0.8067, 0.7642, 0.767], ["O", 0.6471, 0.8475, 0.9633], ["O", 0.4386, 0.067, 0.7036], ["Ca", 0.1167, 0.9565, 0.6564], ["Ca", 0.9766, 0.763, 0.7198], ["Al", 0.1993, 0.903, 0.8983], ["O", 0.4948, 0.4058, 0.684], ["Al", 0.9581, 0.7079, 0.8165], ["O", 0.5662, 0.8988, 0.6739], ["O", 0.7817, 0.2586, 0.6767], ["O", 0.4224, 0.0554, 0.8314], ["Al", 0.8269, 0.3104, 0.6423], ["Al", 0.7354, 0.9176, 0.893], ["O", 0.4375, 0.769, 0.7339], ["O", 0.2351, 0.3133, 0.7862], ["O", 0.8381, 0.7437, 0.8017], ["O", 0.1763, 0.7327, 0.8981], ["O", 0.5678, 0.8174, 0.8721], ["O", 0.6538, 0.7786, 0.7661], ["Al", 0.2396, 0.9837, 0.8336], ["O", 0.506, 0.0127, 0.9634], ["O", 0.6674, 0.9542, 0.8185], ["O", 0.4919, 0.6413, 0.9152], ["O", 0.4824, 0.5344, 0.7399], ["O", 0.1665, 0.3547, 0.6286], ["O", 0.8007, 0.8448, 0.8605], ["Al", 0.5622, 0.7164, 0.7344], ["O", 0.6839, 0.3164, 0.6281], ["Al", 0.1212, 0.1998, 0.8115], ["Al", 0.9649, 0.6516, 0.6424], ["O", 0.3735, 0.9962, 0.9123], ["O", 0.8756, 0.0894, 0.8889], ["Ca", 0.0768, 0.0984, 0.8765], ["Ca", 0.0275, 0.1017, 0.7175], ["O", 0.3542, 0.6613, 0.9593], ["O", 0.713, 0.2695, 0.7339], ["Al", 0.9248, 0.8612, 0.9391], ["Al", 0.6004, 0.4829, 0.7559], ["O", 0.9781, 0.305, 0.7244], ["Al", 0.4117, 0.3896, 0.7153], ["O", 0.9277, 0.9149, 0.7488], ["O", 0.864, 0.7077, 0.9605], ["O", 0.9747, 0.4617, 0.9593], ["Al", 0.1694, 0.1566, 0.947], ["Ca", 0.1838, 0.5379, 0.6474], ["Al", 0.8747, 0.2437, 0.8839], ["O", 0.7712, 0.2088, 0.8526], ["O", 0.5092, 0.0041, 0.6273], ["O", 0.8743, 0.6255, 0.9046], ["O", 0.5047, 0.5139, 0.6291], ["Ca", 0.333, 0.3387, 0.6505], ["O", 0.9434, 0.1453, 0.8067], ["O", 0.7973, 0.1595, 0.9615], ["Ca", 0.9949, 0.5692, 0.8743], ["Ca", 0.5194, 0.167, 0.6582], ["Ca", 0.3689, 0.2176, 0.7853], ["O", 0.3795, 0.7113, 0.6291], ["O", 0.9939, 0.0064, 0.626], ["Al", 0.6509, 0.002, 0.9492], ["O", 0.179, 0.0746, 0.8134], ["O", 0.2321, 0.3267, 0.7135], ["O", 0.9868, 0.585, 0.7966], ["Ca", 0.3689, 0.5378, 0.7934], ["O", 0.627, 0.5646, 0.8787], ["Al", 0.5329, 0.8674, 0.6382], ["O", 0.8221, 0.6485, 0.6266], ["Ca", 0.7955, 0.0174, 0.7684], ["Al", 0.3507, 0.0033, 0.9491], ["Al", 0.8085, 0.7032, 0.8801], ["O", 0.7331, 0.182, 0.7895], ["O", 0.6635, 0.7549, 0.7038], ["O", 0.8749, 0.0053, 0.6754], ["O", 0.8757, 0.6446, 0.8492], ["O", 0.1562, 0.9974, 0.7073], ["O", 0.8491, 0.1736, 0.6269], ["Al", 0.1642, 0.6638, 0.8085], ["Ca", 0.9016, 0.3845, 0.7677], ["O", 0.3108, 0.133, 0.9616], ["Ca", 0.4965, 0.9854, 0.7947], ["O", 0.3228, 0.1437, 0.6329], ["O", 0.5372, 0.5401, 0.9633], ["O", 0.4916, 0.3171, 0.7381], ["O", 0.2174, 0.8449, 0.9634], ["Al", 0.5162, 0.6756, 0.9504], ["O", 0.189, 0.979, 0.8679], ["O", 0.9587, 0.7063, 0.676], ["O", 0.967, 0.4885, 0.632], ["O", 0.3207, 0.5311, 0.8771], ["O", 0.6261, 0.9689, 0.914], ["O", 0.6853, 0.3502, 0.9595], ["O", 0.1936, 0.2162, 0.9131], ["O", 0.128, 0.7876, 0.6294], ["O", 0.757, 0.0463, 0.721], ["Al", 0.858, 0.0241, 0.6394], ["O", 0.4, 0.0622, 0.7565], ["O", 0.1812, 0.5435, 0.8285], ["O", 0.5509, 0.4366, 0.7904], ["O", 0.5313, 0.6416, 0.8333], ["O", 0.185, 0.3091, 0.9631], ["O", 0.1433, 0.8025, 0.8236], ["O", 0.2144, 0.5596, 0.6925], ["Al", 0.8162, 0.3189, 0.9457], ["Ca", 0.5527, 0.0951, 0.8745], ["Al", 0.5337, 0.1834, 0.7321], ["Al", 0.178, 0.4347, 0.8556], ["Al", 0.7128, 0.9253, 0.6934], ["Ca", 0.355, 0.792, 0.6931], ["O", 0.0818, 0.9082, 0.9217], ["Al", 0.2859, 0.9835, 0.7258], ["Ca", 0.6643, 0.6084, 0.6624], ["O", 0.6921, 0.8776, 0.6266], ["Ca", 0.6734, 0.5175, 0.9301], ["Ca", 0.3944, 0.7805, 0.9075], ["O", 0.7732, 0.6091, 0.7484], ["O", 0.0031, 0.0145, 0.9613], ["O", 0.7967, 0.8208, 0.9131], ["O", 0.3128, 0.7515, 0.7869], ["Al", 0.2769, 0.7113, 0.751], ["Al", 0.807, 0.2216, 0.7109], ["O", 0.1766, 0.5293, 0.752], ["Al", 0.6543, 0.8193, 0.8392], ["Al", 0.7916, 0.1391, 0.8204], ["O", 0.2094, 0.801, 0.7309], ["O", 0.7922, 0.2939, 0.9094], ["Ca", 0.6554, 0.5349, 0.8296]]}, "structure_after_r2scan": {"lattice_angstrom": [[9.567, 5.524, 0.0], [-9.567, 5.524, 0.0], [0.0, 0.0, 47.579]], "sites_fractional": [["Ga", 0.9946, 0.4965, 0.5885], ["Ga", 0.1625, 0.8267, 0.5914], ["Ga", 0.0046, 0.0017, 0.5876], ["Ga", 0.1667, 0.3356, 0.5905], ["Ga", 0.3428, 0.6718, 0.5901], ["Ga", 0.3301, 0.1619, 0.5933], ["Ga", 0.5002, 0.5014, 0.5919], ["Ga", 0.6724, 0.8368, 0.5871], ["Ga", 0.4999, 0.0044, 0.5892], ["Ga", 0.6658, 0.3332, 0.5903], ["Ga", 0.8291, 0.6661, 0.5884], ["Ga", 0.8332, 0.1663, 0.587], ["N", 0.1676, 0.6625, 0.5777], ["N", 0.3278, 0.9957, 0.5775], ["N", 0.1712, 0.1706, 0.5766], ["N", 0.3352, 0.5029, 0.5765], ["N", 0.5042, 0.8382, 0.5757], ["N", 0.4974, 0.3303, 0.5779], ["N", 0.6645, 0.667, 0.5757], ["N", 0.8377, 0.0029, 0.5745], ["N", 0.6669, 0.1678, 0.5754], ["N", 0.8317, 0.499, 0.5756], ["N", 0.0005, 0.8317, 0.5759], ["N", 0.9995, 0.3345, 0.5757], ["Ga", 0.1673, 0.6664, 0.5357], ["Ga", 0.332, 0.9999, 0.536], ["Ga", 0.1687, 0.1681, 0.5356], ["Ga", 0.3341, 0.5005, 0.5358], ["Ga", 0.5002, 0.834, 0.5349], ["Ga", 0.499, 0.3326, 0.5364], ["Ga", 0.6656, 0.6658, 0.535], ["Ga", 0.8341, 0.0004, 0.5341], ["Ga", 0.6663, 0.167, 0.5348], ["Ga", 0.8326, 0.4993, 0.5349], ["Ga", 0.0004, 0.833, 0.5351], ["Ga", 0.0008, 0.3339, 0.5348], ["N", 0.0, 0.5, 0.5217], ["N", 0.1667, 0.8333, 0.5217], ["N", 0.0, 0.0, 0.5217], ["N", 0.1667, 0.3333, 0.5217], ["N", 0.3333, 0.6667, 0.5217], ["N", 0.3333, 0.1667, 0.5217], ["N", 0.5, 0.5, 0.5217], ["N", 0.6667, 0.8333, 0.5217], ["N", 0.5, 0.0, 0.5217], ["N", 0.6667, 0.3333, 0.5217], ["N", 0.8333, 0.6667, 0.5217], ["N", 0.8333, 0.1667, 0.5217], ["Ga", 0.0, 0.5, 0.4805], ["Ga", 0.1667, 0.8333, 0.4805], ["Ga", 0.0, 0.0, 0.4805], ["Ga", 0.1667, 0.3333, 0.4805], ["Ga", 0.3333, 0.6667, 0.4805], ["Ga", 0.3333, 0.1667, 0.4805], ["Ga", 0.5, 0.5, 0.4805], ["Ga", 0.6667, 0.8333, 0.4805], ["Ga", 0.5, 0.0, 0.4805], ["Ga", 0.6667, 0.3333, 0.4805], ["Ga", 0.8333, 0.6667, 0.4805], ["Ga", 0.8333, 0.1667, 0.4805], ["N", 0.1667, 0.6667, 0.4671], ["N", 0.3333, 1.0, 0.4671], ["N", 0.1667, 0.1667, 0.4671], ["N", 0.3333, 0.5, 0.4671], ["N", 0.5, 0.8333, 0.4671], ["N", 0.5, 0.3333, 0.4671], ["N", 0.6667, 0.6667, 0.4671], ["N", 0.8333, 1.0, 0.4671], ["N", 0.6667, 0.1667, 0.4671], ["N", 0.8333, 0.5, 0.4671], ["N", 0.0, 0.8333, 0.4671], ["N", 1.0, 0.3333, 0.4671], ["Ga", 0.1667, 0.6667, 0.4259], ["Ga", 0.3333, 1.0, 0.4259], ["Ga", 0.1667, 0.1667, 0.4259], ["Ga", 0.3333, 0.5, 0.4259], ["Ga", 0.5, 0.8333, 0.4259], ["Ga", 0.5, 0.3333, 0.4259], ["Ga", 0.6667, 0.6667, 0.4259], ["Ga", 0.8333, 1.0, 0.4259], ["Ga", 0.6667, 0.1667, 0.4259], ["Ga", 0.8333, 0.5, 0.4259], ["Ga", 0.0, 0.8333, 0.4259], ["Ga", 1.0, 0.3333, 0.4259], ["N", 0.0, 0.5, 0.4125], ["N", 0.1667, 0.8333, 0.4125], ["N", 0.0, 0.0, 0.4125], ["N", 0.1667, 0.3333, 0.4125], ["N", 0.3333, 0.6667, 0.4125], ["N", 0.3333, 0.1667, 0.4125], ["N", 0.5, 0.5, 0.4125], ["N", 0.6667, 0.8333, 0.4125], ["N", 0.5, 0.0, 0.4125], ["N", 0.6667, 0.3333, 0.4125], ["N", 0.8333, 0.6667, 0.4125], ["N", 0.8333, 0.1667, 0.4125], ["Ga", 0.0, 0.5, 0.3714], ["Ga", 0.1667, 0.8333, 0.3714], ["Ga", 0.0, 0.0, 0.3714], ["Ga", 0.1667, 0.3333, 0.3714], ["Ga", 0.3333, 0.6667, 0.3714], ["Ga", 0.3333, 0.1667, 0.3714], ["Ga", 0.5, 0.5, 0.3714], ["Ga", 0.6667, 0.8333, 0.3714], ["Ga", 0.5, 0.0, 0.3714], ["Ga", 0.6667, 0.3333, 0.3714], ["Ga", 0.8333, 0.6667, 0.3714], ["Ga", 0.8333, 0.1667, 0.3714], ["N", 0.1667, 0.6667, 0.3579], ["N", 0.3333, 1.0, 0.3579], ["N", 0.1667, 0.1667, 0.3579], ["N", 0.3333, 0.5, 0.3579], ["N", 0.5, 0.8333, 0.3579], ["N", 0.5, 0.3333, 0.3579], ["N", 0.6667, 0.6667, 0.3579], ["N", 0.8333, 1.0, 0.3579], ["N", 0.6667, 0.1667, 0.3579], ["N", 0.8333, 0.5, 0.3579], ["N", 0.0, 0.8333, 0.3579], ["N", 1.0, 0.3333, 0.3579], ["H", 0.3333, 1.0, 0.3365], ["H", 0.1667, 0.1667, 0.3365], ["H", 0.3333, 0.5, 0.3365], ["H", 0.5, 0.8333, 0.3365], ["H", 0.6667, 0.6667, 0.3365], ["H", 0.6667, 0.1667, 0.3365], ["H", 0.8333, 0.5, 0.3365], ["H", 0.0, 0.8333, 0.3365], ["H", 1.0, 0.3333, 0.3365], ["Ga", 0.9959, 0.4928, 0.9988], ["Ga", 0.17, 0.8334, 0.0008], ["Ga", 0.9994, 1.0, 0.0003], ["Ga", 0.1688, 0.3318, 0.0001], ["Ga", 0.3305, 0.6654, 0.998], ["Ga", 0.3308, 0.1643, 0.0006], ["Ga", 0.5009, 0.5017, 0.0008], ["Ga", 0.6641, 0.8336, 0.0023], ["Ga", 0.4999, 0.0016, 0.0027], ["Ga", 0.667, 0.3358, 0.9979], ["Ga", 0.8355, 0.6723, 0.9994], ["Ga", 0.8317, 0.166, 0.0005], ["N", 0.163, 0.6608, 0.0125], ["N", 0.3342, 0.0013, 0.0147], ["N", 0.1659, 0.1638, 0.0142], ["N", 0.3331, 0.501, 0.0135], ["N", 0.4955, 0.8319, 0.0142], ["N", 0.4993, 0.3323, 0.0123], ["N", 0.6694, 0.6698, 0.0142], ["N", 0.8327, 0.0005, 0.0134], ["N", 0.6676, 0.1705, 0.0139], ["N", 0.8332, 0.5027, 0.0125], ["N", 0.0037, 0.836, 0.0135], ["N", 0.9996, 0.3299, 0.0131], ["Ga", 0.1663, 0.6652, 0.0539], ["Ga", 0.3331, 0.0003, 0.0552], ["Ga", 0.1666, 0.1663, 0.0548], ["Ga", 0.3332, 0.5005, 0.0542], ["Ga", 0.4984, 0.8323, 0.0549], ["Ga", 0.5004, 0.3331, 0.054], ["Ga", 0.6676, 0.667, 0.0549], ["Ga", 0.8337, 0.0005, 0.0547], ["Ga", 0.6671, 0.1681, 0.0547], ["Ga", 0.8334, 0.5005, 0.0538], ["Ga", 0.0004, 0.8336, 0.0544], ["Ga", 0.0003, 0.3332, 0.0543], ["N", 0.0, 0.5, 0.068], ["N", 0.1667, 0.8333, 0.068], ["N", 0.0, 0.0, 0.068], ["N", 0.1667, 0.3333, 0.068], ["N", 0.3333, 0.6667, 0.068], ["N", 0.3333, 0.1667, 0.068], ["N", 0.5, 0.5, 0.068], ["N", 0.6667, 0.8333, 0.068], ["N", 0.5, 0.0, 0.068], ["N", 0.6667, 0.3333, 0.068], ["N", 0.8333, 0.6667, 0.068], ["N", 0.8333, 0.1667, 0.068], ["Ga", 0.0, 0.5, 0.1092], ["Ga", 0.1667, 0.8333, 0.1092], ["Ga", 0.0, 0.0, 0.1092], ["Ga", 0.1667, 0.3333, 0.1092], ["Ga", 0.3333, 0.6667, 0.1092], ["Ga", 0.3333, 0.1667, 0.1092], ["Ga", 0.5, 0.5, 0.1092], ["Ga", 0.6667, 0.8333, 0.1092], ["Ga", 0.5, 0.0, 0.1092], ["Ga", 0.6667, 0.3333, 0.1092], ["Ga", 0.8333, 0.6667, 0.1092], ["Ga", 0.8333, 0.1667, 0.1092], ["N", 0.1667, 0.6667, 0.1226], ["N", 0.3333, 1.0, 0.1226], ["N", 0.1667, 0.1667, 0.1226], ["N", 0.3333, 0.5, 0.1226], ["N", 0.5, 0.8333, 0.1226], ["N", 0.5, 0.3333, 0.1226], ["N", 0.6667, 0.6667, 0.1226], ["N", 0.8333, 1.0, 0.1226], ["N", 0.6667, 0.1667, 0.1226], ["N", 0.8333, 0.5, 0.1226], ["N", 0.0, 0.8333, 0.1226], ["N", 1.0, 0.3333, 0.1226], ["Ga", 0.1667, 0.6667, 0.1638], ["Ga", 0.3333, 1.0, 0.1638], ["Ga", 0.1667, 0.1667, 0.1638], ["Ga", 0.3333, 0.5, 0.1638], ["Ga", 0.5, 0.8333, 0.1638], ["Ga", 0.5, 0.3333, 0.1638], ["Ga", 0.6667, 0.6667, 0.1638], ["Ga", 0.8333, 1.0, 0.1638], ["Ga", 0.6667, 0.1667, 0.1638], ["Ga", 0.8333, 0.5, 0.1638], ["Ga", 0.0, 0.8333, 0.1638], ["Ga", 1.0, 0.3333, 0.1638], ["N", 0.0, 0.5, 0.1772], ["N", 0.1667, 0.8333, 0.1772], ["N", 0.0, 0.0, 0.1772], ["N", 0.1667, 0.3333, 0.1772], ["N", 0.3333, 0.6667, 0.1772], ["N", 0.3333, 0.1667, 0.1772], ["N", 0.5, 0.5, 0.1772], ["N", 0.6667, 0.8333, 0.1772], ["N", 0.5, 0.0, 0.1772], ["N", 0.6667, 0.3333, 0.1772], ["N", 0.8333, 0.6667, 0.1772], ["N", 0.8333, 0.1667, 0.1772], ["Ga", 0.0, 0.5, 0.2183], ["Ga", 0.1667, 0.8333, 0.2183], ["Ga", 0.0, 0.0, 0.2183], ["Ga", 0.1667, 0.3333, 0.2183], ["Ga", 0.3333, 0.6667, 0.2183], ["Ga", 0.3333, 0.1667, 0.2183], ["Ga", 0.5, 0.5, 0.2183], ["Ga", 0.6667, 0.8333, 0.2183], ["Ga", 0.5, 0.0, 0.2183], ["Ga", 0.6667, 0.3333, 0.2183], ["Ga", 0.8333, 0.6667, 0.2183], ["Ga", 0.8333, 0.1667, 0.2183], ["N", 0.1667, 0.6667, 0.2318], ["N", 0.3333, 1.0, 0.2318], ["N", 0.1667, 0.1667, 0.2318], ["N", 0.3333, 0.5, 0.2318], ["N", 0.5, 0.8333, 0.2318], ["N", 0.5, 0.3333, 0.2318], ["N", 0.6667, 0.6667, 0.2318], ["N", 0.8333, 1.0, 0.2318], ["N", 0.6667, 0.1667, 0.2318], ["N", 0.8333, 0.5, 0.2318], ["N", 0.0, 0.8333, 0.2318], ["N", 1.0, 0.3333, 0.2318], ["H", 0.3333, 1.0, 0.2532], ["H", 0.1667, 0.1667, 0.2532], ["H", 0.3333, 0.5, 0.2532], ["H", 0.5, 0.8333, 0.2532], ["H", 0.6667, 0.6667, 0.2532], ["H", 0.6667, 0.1667, 0.2532], ["H", 0.8333, 0.5, 0.2532], ["H", 0.0, 0.8333, 0.2532], ["H", 1.0, 0.3333, 0.2532], ["O", 0.0225, 0.3653, 0.873], ["O", 0.1748, 0.2695, 0.8419], ["Ca", 0.0237, 0.6654, 0.9394], ["Al", 0.154, 0.423, 0.719], ["Ca", 0.2331, 0.4258, 0.9218], ["Al", 0.4833, 0.608, 0.8758], ["Al", 0.7985, 0.7433, 0.7679], ["O", 0.6417, 0.8442, 0.9631], ["O", 0.4285, 0.0525, 0.7025], ["Ca", 0.1093, 0.9499, 0.6567], ["Ca", 0.9656, 0.745, 0.7198], ["Al", 0.1822, 0.8836, 0.8977], ["O", 0.4907, 0.3809, 0.6832], ["Al", 0.9402, 0.6762, 0.8181], ["O", 0.5663, 0.8917, 0.6741], ["O", 0.7784, 0.2506, 0.6768], ["O", 0.404, 0.0226, 0.8285], ["Al", 0.8219, 0.3039, 0.6425], ["Al", 0.7239, 0.9042, 0.8929], ["O", 0.4361, 0.7602, 0.7337], ["O", 0.2081, 0.2737, 0.7818], ["O", 0.8238, 0.7159, 0.8026], ["O", 0.1547, 0.7113, 0.8987], ["O", 0.5507, 0.8103, 0.8717], ["O", 0.647, 0.7597, 0.7659], ["Al", 0.2232, 0.9565, 0.8324], ["O", 0.4996, 0.0083, 0.9629], ["O", 0.6515, 0.9335, 0.8174], ["O", 0.4763, 0.6301, 0.9149], ["O", 0.4745, 0.5184, 0.738], ["O", 0.1637, 0.3546, 0.6281], ["O", 0.7788, 0.8225, 0.8609], ["Al", 0.5569, 0.7019, 0.734], ["O", 0.681, 0.3137, 0.6283], ["Al", 0.1087, 0.1745, 0.8104], ["Al", 0.9578, 0.6442, 0.6421], ["O", 0.3562, 0.9747, 0.9121], ["O", 0.8716, 0.073, 0.8891], ["Ca", 0.0804, 0.0949, 0.876], ["Ca", 0.0235, 0.0889, 0.7188], ["O", 0.351, 0.6605, 0.9593], ["O", 0.7033, 0.2492, 0.7335], ["Al", 0.9121, 0.8538, 0.9386], ["Al", 0.5862, 0.4656, 0.7563], ["O", 0.9748, 0.2956, 0.7239], ["Al", 0.4061, 0.3711, 0.7143], ["O", 0.9209, 0.8947, 0.75], ["O", 0.8567, 0.7056, 0.9611], ["O", 0.9749, 0.459, 0.96], ["Al", 0.1643, 0.1521, 0.9468], ["Ca", 0.1792, 0.536, 0.6473], ["Al", 0.862, 0.2223, 0.8828], ["O", 0.7447, 0.1727, 0.8534], ["O", 0.5073, 0.0027, 0.6277], ["O", 0.8529, 0.6095, 0.9061], ["O", 0.5, 0.5054, 0.6296], ["Ca", 0.3233, 0.3326, 0.6511], ["O", 0.9303, 0.1203, 0.8091], ["O", 0.7927, 0.1546, 0.9611], ["Ca", 0.9604, 0.5317, 0.8786], ["Ca", 0.5116, 0.169, 0.6584], ["Ca", 0.3543, 0.1923, 0.7849], ["O", 0.377, 0.7101, 0.6292], ["O", 0.9911, 0.0033, 0.6258], ["Al", 0.6448, 0.9978, 0.9486], ["O", 0.1638, 0.0479, 0.8124], ["O", 0.2273, 0.3116, 0.7109], ["O", 0.9719, 0.5579, 0.7973], ["Ca", 0.3386, 0.4996, 0.7906], ["O", 0.6064, 0.5475, 0.8794], ["Al", 0.5316, 0.8659, 0.6384], ["O", 0.8183, 0.6461, 0.6262], ["Ca", 0.7904, 0.9983, 0.769], ["Al", 0.3421, 0.9943, 0.9486], ["Al", 0.7885, 0.683, 0.8806], ["O", 0.7275, 0.166, 0.7894], ["O", 0.6598, 0.742, 0.7035], ["O", 0.8728, 0.9966, 0.6752], ["O", 0.8546, 0.616, 0.8507], ["O", 0.1449, 0.9797, 0.707], ["O", 0.8469, 0.17, 0.6269], ["Al", 0.1524, 0.6434, 0.8075], ["Ca", 0.8861, 0.3659, 0.7677], ["O", 0.305, 0.1266, 0.9611], ["Ca", 0.4856, 0.9632, 0.7918], ["O", 0.3162, 0.1407, 0.6325], ["O", 0.5296, 0.5362, 0.9633], ["O", 0.4835, 0.3004, 0.7381], ["O", 0.2066, 0.8392, 0.9631], ["Al", 0.512, 0.6725, 0.9498], ["O", 0.1852, 0.9663, 0.8672], ["O", 0.9426, 0.6869, 0.6761], ["O", 0.9615, 0.4828, 0.6316], ["O", 0.3009, 0.5192, 0.877], ["O", 0.618, 0.9614, 0.9135], ["O", 0.685, 0.3457, 0.9591], ["O", 0.1927, 0.2132, 0.9129], ["O", 0.121, 0.7821, 0.6296], ["O", 0.7584, 0.0342, 0.7212], ["Al", 0.855, 0.0198, 0.6394], ["O", 0.3902, 0.0442, 0.7552], ["O", 0.1849, 0.5215, 0.8232], ["O", 0.5258, 0.4197, 0.7903], ["O", 0.5119, 0.6251, 0.8345], ["O", 0.18, 0.3042, 0.963], ["O", 0.1249, 0.7732, 0.825], ["O", 0.2141, 0.5487, 0.6921], ["Al", 0.8189, 0.3173, 0.9457], ["Ca", 0.5224, 0.0378, 0.8692], ["Al", 0.5245, 0.1669, 0.7312], ["Al", 0.1722, 0.4193, 0.8524], ["Al", 0.7114, 0.9135, 0.6934], ["Ca", 0.3551, 0.7832, 0.6926], ["O", 0.0633, 0.895, 0.9196], ["Al", 0.2758, 0.9656, 0.7247], ["Ca", 0.6618, 0.591, 0.6628], ["O", 0.6897, 0.877, 0.6261], ["Ca", 0.653, 0.5008, 0.9297], ["Ca", 0.3749, 0.7651, 0.9092], ["O", 0.7612, 0.5875, 0.7491], ["O", 0.999, 0.0092, 0.9607], ["O", 0.7765, 0.8042, 0.914], ["O", 0.2949, 0.7422, 0.7852], ["Al", 0.2712, 0.6968, 0.7497], ["Al", 0.8031, 0.2084, 0.7107], ["O", 0.183, 0.5147, 0.7514], ["Al", 0.6355, 0.802, 0.8394], ["Al", 0.7774, 0.1173, 0.8206], ["O", 0.2016, 0.7828, 0.7289], ["O", 0.8159, 0.3045, 0.9093], ["Ca", 0.6347, 0.52, 0.8296]]}, "definitions": "The barrier for holes is the channel's valence edge less the insulator's, and that for electrons is the insulator's conduction edge less the channel's. By our own rule, the glass's valence edge passes over one filled level for every 20 anions, which in oxides usually puts it 0.2 to 0.7 eV under the highest, and with nitrogen can put it further. Its conduction edge passes over up to as many empty levels that are spread over fewer than ten atoms.", "run_times": ["r²SCAN and HSE06 on the channel's crystal (4 atoms): 11 s on 16 vCPUs (Intel Xeon).", "melt, quench and vibrations of the glass with PET-MAD, 6 runs (115 atoms): 2,714 to 8,484 s each on 4 vCPUs (AMD EPYC).", "r²SCAN relaxation of the glass in the DFT code, 6 runs (115 atoms): 103 to 380 s each on 16 vCPUs (AMD EPYC, Intel Xeon).", "levels of the glass in the DFT code, once with HSE06 and twice with dielectric-dependent PBE0, 6 runs (115 atoms): 197 to 491 s each on 16 vCPUs (AMD EPYC, Intel Xeon).", "melt and quench of the insulator on the channel with PET-MAD, 10 runs (299 atoms): 815 to 3,025 s each on 16 vCPUs (AMD EPYC, Intel Xeon).", "r²SCAN relaxation of the stack in the DFT code, 10 runs (389 atoms): 316 to 1,166 s each on 16 vCPUs (AMD EPYC, Intel Xeon)."]}